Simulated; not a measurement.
{"formula": "Sn2AsP", "space_group": "R-3m", "property": "relaxed structure and formation energy", "method": {"name": "r²SCAN", "program": "dft", "known_error": "On compounds other than oxides and halides in our tests, it missed measured formation enthalpies by 0.06 eV per atom and volumes by 1.6% on average. Its competing phases and elements may have used any of our builds. Put on one zero, their energies agreed within 0.13 meV per atom in nine of ten, but about one magnetic run in fifty ended in another state."}, "notes": ["A learned potential took the relaxation's first steps, and DFT finished it. No distortion of lower symmetry was looked for, except any that an order of spins or orbitals brings, so the crystal may be unstable against one.", "The values with spin–orbit coupling rest on a further run, with no atom moved. All the others leave it out.", "The hull is built from a list of measured and predicted phases of these elements, in the same method. Most of those were relaxed by a learned potential and then loosely by DFT, which in a few left the potential's cell as it was.", "The states at the Fermi level are averaged over about 0.1 eV.", "Our list of phases has no other structure of this formula, so none was compared.", "r²SCAN puts grey tin, the reference for Sn, about 0.1 eV per atom too far below white tin, the metal (against the real difference in Mehl et al., arXiv:2010.07168). So a metal's formation energy can be about 0.1 eV too high for each Sn atom, as our fit to measured intermetallics also finds, with a wide scatter. That changes its energy above the hull only where elemental Sn is a competing phase."], "structure": {"cell": {"a": 3.994, "c": 19.597}, "sites": [["Sn", "6c", 0, 0, 0.2473], ["As", "3a", 0, 0, 0], ["P", "3b", 0, 0, 0.5]], "relaxed_in": "r²SCAN", "before_relaxation": {"source": "a calculated one from the Alexandria database", "space_group": "R-3m", "cell": {"a": 4.023, "c": 19.744}, "sites": [["Sn", "6c", 0, 0, 0.2469], ["As", "3a", 0, 0, 0], ["P", "3b", 0, 0, 0.5]]}}, "values": {"formation_energy_eV_per_atom": -0.018, "energy_above_hull_meV_per_atom": 47, "cohesive_energy_eV_per_atom": 3.21, "band_gap_eV": 0.0, "states_at_fermi_level_per_eV_per_atom": 0.31, "unenhanced_sommerfeld_coefficient_mJ_per_K2_per_mol_of_atoms": 0.73, "density_g_per_cm3": 6.32, "volume_Å3_per_atom": 22.56, "magnetic_order": "none", "formation_energy_with_spin_orbit_eV_per_atom": -0.011, "band_gap_with_spin_orbit_eV": 0.0, "states_at_fermi_level_with_spin_orbit_per_eV_per_atom": 0.31, "dimensions_of_bonding": 3, "is_polar": false, "nearest_neighbours_Å": {"Sn–P": 2.8, "Sn–As": 2.86}, "neighbours": {"Sn": "3 P at 2.80 Å and 3 As at 2.86 Å [SnP₃As₃ octahedron]", "As": "6 Sn at 2.86 Å", "P": "6 Sn at 2.80 Å"}, "shortest_distances_of_other_pairs_Å": {"Sn–Sn": 3.91}, "lowest_mixture_of_other_formulas": [{"formula": "SnAs", "space_group": "C2/m", "share_of_atoms": 0.5, "formation_energy_eV_per_atom": -0.077, "structure_is_by_analogy": true}, {"formula": "SnP", "space_group": "P-3", "share_of_atoms": 0.5, "formation_energy_eV_per_atom": -0.053, "structure_is_from": "our own calculations"}], "energy_above_that_mixture_meV_per_atom": 47}, "notes_on_the_results": {"notes": ["Through its 3 As and 3 P, Sn shares edges with 12 Sn, and corners with 6 Sn (Sn–P/As–Sn 180°).", "The formation energy is relative to grey Sn, black As (not its usual form) and black P (measured enthalpies usually start from red P or else from white P, which lies higher).", "No moments survive from a start with parallel spins."]}, "run_times": {"relaxation_and_ground_state": ["The learned potential PET-MAD, first guess at the structure, which DFT may not use (4 atoms): 12 s on 4 vCPUs (AMD EPYC).", "r²SCAN single point, 3 runs (4 atoms): from 5 s (392 k-points, light settings) to 8 s (108 k-points, spin-polarised) on 4 vCPUs (Intel Xeon), summing to 20 s.", "r²SCAN relaxation (4 atoms, 500 k-points, 4 steps): 16 s on 4 vCPUs (Intel Xeon).", "r²SCAN relaxation (4 atoms, 2,704 k-points, 5 steps): 13 s on 16 vCPUs (AMD EPYC).", "r²SCAN single point with band energies (4 atoms, 500 k-points, bands at 266 k-points): 9 s on 4 vCPUs (Intel Xeon).", "r²SCAN single point with density of states (4 atoms, 1,728 k-points): 22 s on 4 vCPUs (Intel Xeon).", "r²SCAN+SOC single point with density of states (4 atoms, 1,728 k-points): 12 s on 16 vCPUs (AMD EPYC).", "Together these used 12 vCPU-minutes."]}}